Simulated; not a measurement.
{"formula": "PtTi3S8", "space_group": "R-3m", "property": "Seebeck coefficient against doping and temperature", "of": {"carriers": "holes"}, "method": {"name": "Boltzmann equation at a constant relaxation time, on HSE06's bands with spin–orbit coupling, as our own script fitted them to its levels and r²SCAN's", "program": "The DFT code and BoltzTraP2 26.3.1", "known_error": "In our tests on 16 doped crystals with gaps under 1 eV in r²SCAN, it missed 66 measured coefficients by 20 μV/K in the median, and nine in ten by under 70."}, "notes": ["BoltzTraP2 interpolated the bands from 285 k-points that symmetry leaves distinct, and misses further points near the edges by about 2 meV.", "Each mass is that of one parabolic band with as many holes and the same conductivity or Seebeck coefficient. Those are of the holes alone, and count the undoped crystal's own among them.", "While one sign of carrier conducts, the coefficient depends on how the relaxation time changes with energy, and not on its length. The second set of values has scattering in proportion to the density of states, which in doped crystals missed measurements by more, nearly always falling short, and sometimes had the wrong sign.", "Doping only moves the Fermi level in the static crystal's bands, which is crude at 10²¹ per cm³. Phonon drag and polarons are left out, and whether the crystal can be so doped or so heated isn't calculated."], "caution": "Some of these results are doubtful; see the notes after them.", "structure": {"cell": {"a": 6.796, "c": 17.798}, "sites": [["Pt", "3a", 0, 0, 0], ["Ti", "9e", 0.5, 0, 0], ["S", "6c", 0, 0, 0.2546], ["S", "18h", 0.1652, 0.8348, 0.0799]], "relaxed_in": "r²SCAN+rVV10", "starting_structure": "a calculated one from the Alexandria database"}, "values": {"net_doping_per_cm3": [1e+18, 1e+19, 1e+20, 1e+21], "seebeck_coefficient_microvolt_per_K": {"300 K": [443, 256, 124, 32], "600 K": [575, 383, 206, 69], "900 K": [273, 434, 261, 106]}, "seebeck_coefficient_with_scattering_by_density_of_states_microvolt_per_K": {"300 K": [357, 170, 47, 13], "600 K": [474, 281, 118, 25], "900 K": [334, 346, 173, 42]}, "seebeck_coefficient_by_axis_microvolt_per_K": {"a": {"300 K": [444, 256, 124, 33], "600 K": [576, 384, 207, 68], "900 K": [290, 435, 261, 103]}, "c": {"300 K": [429, 239, 91, 30], "600 K": [526, 342, 166, 149], "900 K": [-183, 386, 279, 237]}}, "conductivity_over_relaxation_time_1e18_per_ohm_m_s": {"300 K": [0.069, 0.67, 5.7, 43], "600 K": [0.057, 0.56, 5.3, 41], "900 K": [0.13, 0.51, 4.7, 38]}, "conductivity_over_relaxation_time_by_axis_1e18_per_ohm_m_s": {"a": {"300 K": [0.1, 0.97, 8.3, 64], "600 K": [0.083, 0.82, 7.7, 60], "900 K": [0.19, 0.75, 7.0, 56]}, "c": {"300 K": [0.0059, 0.057, 0.41, 1.2], "600 K": [0.0039, 0.037, 0.31, 1.6], "900 K": [0.014, 0.031, 0.27, 2.4]}}, "undoped_seebeck_coefficient_microvolt_per_K": {"600 K": 149, "900 K": 106}, "undoped_seebeck_coefficient_with_scattering_by_density_of_states_microvolt_per_K": {"600 K": 299, "900 K": 244}, "undoped_seebeck_coefficient_by_axis_microvolt_per_K": {"a": {"600 K": 181, "900 K": 129}, "c": {"600 K": -439, "900 K": -354}}, "undoped_conductivity_over_relaxation_time_1e18_per_ohm_m_s": {"600 K": 0.0048, "900 K": 0.11}, "undoped_conductivity_over_relaxation_time_by_axis_1e18_per_ohm_m_s": {"a": {"600 K": 0.0069, "900 K": 0.16}, "c": {"600 K": 0.00074, "900 K": 0.016}}, "undoped_carriers_of_each_sign_per_cm3": {"600 K": 5.1e+16, "900 K": 1.4e+18}, "fermi_level_below_the_valence_band_top_eV": {"300 K": [-0.06, 0.0, 0.09, 0.31], "600 K": [-0.2, -0.08, 0.06, 0.3], "900 K": [-0.32, -0.19, 0.0, 0.27]}, "conductivity_mass_in_electron_masses": {"300 K": [0.41, 0.42, 0.5, 0.65], "600 K": [0.5, 0.5, 0.54, 0.69], "900 K": [0.57, 0.57, 0.59, 0.74]}, "seebeck_mass_in_electron_masses": {"300 K": [0.68, 0.71, 1.0, 1.1], "600 K": [0.97, 0.98, 1.1, 1.2], "900 K": [1.1, 1.1, 1.2, 1.3]}, "highest_power_factor_over_relaxation_time_1e10_W_per_m_K2_s": {"300 K": 9.7, "600 K": 27, "900 K": 45}, "doping_at_that_power_factor_per_cm3": {"300 K": 2e+20, "600 K": 3e+20, "900 K": 5e+20}, "seebeck_coefficient_at_that_power_factor_microvolt_per_K": {"300 K": 91, "600 K": 134, "900 K": 146}, "with_a_coefficient_of_at_least_100_microvolt_per_K": {"highest_power_factor_over_relaxation_time_1e10_W_per_m_K2_s": {"300 K": 9.6}, "doping_at_that_power_factor_per_cm3": {"300 K": 2e+20}, "seebeck_coefficient_at_that_power_factor_microvolt_per_K": {"300 K": 100}}, "gap_of_these_bands_eV": 0.74}, "ground_state": {"method": "r²SCAN+rVV10", "program": "dft", "energy_above_hull_meV_per_atom": 63, "magnetic_order": "none"}, "notes_on_the_results": {"notes": ["The bands are r²SCAN's, corrected by a fit to HSE06's own levels at 43 k-points. Near the edges the fit misses a point that is left out of it by about 6 meV, on average.", "The bands have a gap of 0.74 eV, against a gap of 0.26 eV in r²SCAN with spin–orbit coupling. HSE06 was made self-consistent on a thin k-mesh, which can widen a narrow gap by about 0.05 eV.", "Within 0.3 eV of their top, the valence bands have maxima at Γ (one valley) and at Γ (one valley, 0.09 eV lower).", "The undoped crystal's own electrons and holes change the coefficient by 10 μV/K or more up to 10¹⁹ per cm³ at 900 K, and the second set's often at heavier doping and lower temperature too. Those values hang on the gap, and on giving electrons and holes the same relaxation time.", "The undoped values hang on the gap, and the coefficient above all on the assumption that electrons and holes have the same relaxation time. At 600 K they hold only for a perfect crystal, since a real one's defects can outnumber so few carriers. At 300 K the gap is too wide for the sums to give them.", "The values without an axis are for grains of all orientations side by side. It can conduct under 5% as well along c as it does at best, so the coefficient there is of little use, and a few carriers of the other sign can set it.", "The highest power factor is sought among the dopings of 10¹⁷ to 10²¹ per cm³ that give the coefficient the carriers' own sign, and leave the Fermi level within 0.5 eV of the gap. At 300 K its coefficient is under 100 μV/K in size, so the carriers' own conduction of heat would leave a poor thermoelectric.", "The remaining notes are on the crystal's structure and ground state.", "The crystal's relaxation began in space group C2/m with 12 atoms in the primitive cell, and ended within 0.03 Å of the higher symmetry of space group R-3m.", "In r²SCAN+rVV10, a gap as narrow as this crystal's is often half the real one, or less."]}, "run_times": {"this_property": ["r²SCAN single point, 2 runs (12 atoms): 10 s (48 k-points) and 17 s (180 k-points) on 4 vCPUs (AMD EPYC).", "r²SCAN single point with band energies (12 atoms, 105 k-points, bands at 150 k-points): 16 s on 16 vCPUs (AMD EPYC).", "r²SCAN single point with band energies (12 atoms, 105 k-points, bands at 5 k-points): 12 s on 4 vCPUs (AMD EPYC).", "r²SCAN+SOC single point with band energies, 7 runs (12 atoms, 72 k-points): from 13 s (bands at 20 k-points) to 58 s (bands at 95 k-points) on 16 vCPUs (Intel Xeon), summing to 3.6 min.", "Gaussian-process model of a hybrid's correction to the bands, 3 runs: 1 to 2 s each on 4 vCPUs (AMD EPYC), summing to 5 s.", "HSE06+SOC single point with band energies, 2 runs (12 atoms, 16 k-points, light settings): 2.2 min (bands at 20 k-points) and 4.2 min (bands at 16 k-points) on 16 vCPUs (Intel Xeon).", "BoltzTraP2, band interpolation and Boltzmann transport (12 atoms, 8 bands, 285 irreducible k-points): 5 s on 4 vCPUs (AMD EPYC).", "BoltzTraP2, band interpolation and search for valleys (12 atoms, 8 bands, 285 irreducible k-points): 3 s on 4 vCPUs (AMD EPYC).", "Together these used 2.8 vCPU-hours."]}}